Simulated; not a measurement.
{"formula": "La4ScSb5", "space_group": "I4/mmm", "property": "electric field gradients and quadrupole couplings", "method": {"name": "r²SCAN+rVV10", "program": "dft", "known_error": "In our tests on 74 crystals, 83 quadrupole couplings of various elements lay typically 10% from the measured ones, and within 25% four times in five, though small ones can be far off."}, "notes": ["The gradients are for atoms at rest. Vzz is the tensor's principal value of largest size. A coupling is the size of eQVzz/h, for the isotope's tabulated quadrupole moment Q (Stone, IAEA, INDC(NDS)-0833, 2021). A site's number counts its element's sites in the structure's order.", "Spin–orbit coupling is left out, which can move the gradients at and beside Sb. In our tests it moved some heavy elements' by next to nothing, and Bi's in Bi₂Se₃ by over half."], "caution": "Some of these results are doubtful; see the notes after them.", "structure": {"cell": {"a": 4.555, "c": 31.933}, "sites": [["La", "4e", 0, 0, 0.1979], ["La", "4e", 0, 0, 0.4023], ["Sc", "2a", 0, 0, 0], ["Sb", "2b", 0, 0, 0.5], ["Sb", "4e", 0, 0, 0.0938], ["Sb", "4e", 0, 0, 0.3002]], "relaxed_in": "r²SCAN+rVV10", "starting_structure": "a calculated one from the Alexandria database"}, "values": {"sites": {"La1": {"Vzz_1e21_V_per_m2": 3.45, "asymmetry": 0.0, "isotope": "139La", "quadrupole_coupling_size_MHz": 17.2, "highest_NQR_line_MHz": 3.69}, "La2": {"Vzz_1e21_V_per_m2": -0.94, "asymmetry": 0.0, "isotope": "139La", "quadrupole_coupling_size_MHz": 4.66, "highest_NQR_line_MHz": 0.999}, "Sc": {"Vzz_1e21_V_per_m2": -2.9, "asymmetry": 0.0, "isotope": "45Sc", "quadrupole_coupling_size_MHz": 15.4, "highest_NQR_line_MHz": 3.31}, "Sb1": {"Vzz_1e21_V_per_m2": -17.2, "asymmetry": 0.0, "Vzz_axis": "along c (towards a neighbouring La)", "isotope": "121Sb", "quadrupole_coupling_size_MHz": 226, "highest_NQR_line_MHz": 67.9}, "Sb2": {"Vzz_1e21_V_per_m2": 3.84, "asymmetry": 0.0, "Vzz_axis": "along c (along its bonds to La and Sc)", "isotope": "121Sb", "quadrupole_coupling_size_MHz": 50.4, "highest_NQR_line_MHz": 15.1}, "Sb3": {"Vzz_1e21_V_per_m2": 1.84, "asymmetry": 0.0, "Vzz_axis": "along c (towards a neighbouring La)", "isotope": "121Sb", "quadrupole_coupling_size_MHz": 24.2, "highest_NQR_line_MHz": 7.27}}}, "ground_state": {"method": "r²SCAN+rVV10", "program": "dft", "energy_above_hull_meV_per_atom": 62, "magnetic_order": "none"}, "notes_on_the_results": {"notes": ["By Löwdin's projections, Sb1's p orbital along the axis of Vzz holds 1.33 electrons, and the two across it 1.34 each on average; Sb2's p orbital along the axis of Vzz holds 1.33 electrons, and the two across it 1.31 each on average; Sb3's p orbital along the axis of Vzz holds 1.30 electrons, and the two across it 1.30 each on average. These counts move charge from anions to cations, so they compare only between sites with like neighbours, and to about 0.03 electron. In our tests an imbalance of under 0.2 electron followed the gradient poorly.", "At La1, La2 and Sc, a coarser mesh of k-points may change the gradient by up to a quarter, or by 0.04 × 10²¹ V/m² where it is small."]}, "run_times": {"this_property": ["r²SCAN+rVV10 single point with electric field gradients, 2 runs (10 atoms): 16 s (675 k-points) and 24 s (1,323 k-points) on 16 vCPUs (AMD EPYC).", "r²SCAN+rVV10 single point (10 atoms, 256 k-points): 42 s on 4 vCPUs (AMD EPYC).", "Together these used 13 vCPU-minutes."]}}